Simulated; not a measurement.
{"formula": "MgTiIr2", "space_group": "Fm-3m", "property": "relaxed structure and formation energy", "method": {"name": "r²SCAN", "program": "our DFT code", "known_error": "On alloys and other crystals with few anions or none in our tests, it missed measured formation enthalpies by 0.05 eV per atom and volumes by 1.5% on average. Its competing phases and elements may have used one too. Put on one zero, their energies agreed within 0.13 meV per atom in nine of ten, but about one magnetic run in fifty ended in another state."}, "notes": ["A learned potential took the relaxation's first steps, and DFT finished it. No distortion of lower symmetry was looked for, except any that an order of spins or orbitals brings, so the crystal may be unstable against one.", "The values with spin–orbit coupling rest on a further run, with no atom moved. All the others leave it out. In our tests on six compounds, our DFT code and VASP differed by 0.01 eV per atom on average in the coupling's effect on the formation energy.", "The hull is built from a list of measured and predicted phases of these elements, in the same method. Most of those were relaxed by a learned potential and then loosely by DFT, which in a few left the potential's cell as it was.", "In our tests the cohesive energies of 22 transition metals missed by 0.4 eV per atom on average, and a compound carries its elements' errors in proportion.", "The formation energy is relative to hcp Mg, ω-Ti (lower in r²SCAN than its usual form) and fcc Ir.", "Our list of phases has no other structure of this formula, so none was compared.", "The relaxed crystal is itself among the listed phases, one from the Materials Project.", "In an intermetallic compound, boride, carbide or silicide of a transition metal, the gap in r²SCAN can be too wide as well as too narrow.", "With spin–orbit coupling a gap in r²SCAN is usually too narrow, so it needn't be nearer the real one than the gap without."], "caution": "Some of these results are doubtful; see the notes after them.", "values": {"formation_energy_eV_per_atom": -0.862, "energy_above_hull_meV_per_atom": 0, "cohesive_energy_eV_per_atom": 6.02, "band_gap_eV": 0.15, "gap_is_direct": false, "least_direct_gap_eV": 0.18, "density_g_per_cm3": 13.02, "volume_Å3_per_atom": 14.56, "magnetic_order": "none", "formation_energy_with_spin_orbit_eV_per_atom": -0.844, "band_gap_with_spin_orbit_eV": 0.0, "dimensions_of_bonding": 3, "is_polar": false, "nearest_neighbours_Å": {"Mg–Ir": 2.66, "Ti–Ir": 2.66}, "neighbours": {"Mg": "8 Ir at 2.66 Å and 6 Ti at 3.08 Å", "Ti": "8 Ir at 2.66 Å and 6 Mg at 3.08 Å", "Ir": "4 Mg at 2.66 Å, 4 Ti at 2.66 Å and 6 Ir at 3.08 Å"}, "lowest_mixture_of_other_formulas": [{"formula": "MgTi2Ir3", "space_group": "P4/mmm", "share_of_atoms": 0.5, "formation_energy_eV_per_atom": -0.848, "structure_is_from": "Alexandria"}, {"formula": "Mg2TiIr3", "space_group": "Cmmm", "share_of_atoms": 0.5, "formation_energy_eV_per_atom": -0.715, "structure_is_from": "Alexandria"}], "energy_above_that_mixture_meV_per_atom": -80}, "structure": {"cell": {"a": 6.153}, "sites": [["Mg", "4a", 0, 0, 0], ["Ti", "4b", 0.5, 0.5, 0.5], ["Ir", "8c", 0.25, 0.25, 0.25]], "relaxed_in": "r²SCAN", "before_relaxation": {"source": "a calculated one from the Open Quantum Materials Database", "space_group": "Fm-3m", "cell": {"a": 6.177}, "sites": [["Mg", "4a", 0, 0, 0], ["Ti", "4b", 0.5, 0.5, 0.5], ["Ir", "8c", 0.25, 0.25, 0.25]]}}, "notes_on_the_results": {"notes": ["With a gap as narrow as this crystal's, r²SCAN can put the wrong valley lowest, as it does in Ge.", "No moments survive from a start with parallel spins.", "The band gap is indirect, from Γ to X. The least direct gap lies at X.", "With spin–orbit coupling any gap is at most 0.04 eV."]}, "run_times": {"relaxation_and_ground_state": ["The learned potential PET-MAD, first guess at the structure, which DFT may not use (4 atoms): 13 s on 4 vCPUs (AMD EPYC).", "Our DFT code, r²SCAN single point, 6 runs (4 atoms): from 3 s (9×9×9 k-mesh) to 6 s (6×6×6 k-mesh, spin-polarised, light settings) on 4 vCPUs (AMD EPYC), summing to 28 s.", "Our DFT code, r²SCAN relaxation (4 atoms, 7×7×7 k-mesh, 5 steps): 5 s on 4 vCPUs (AMD EPYC).", "Our DFT code, r²SCAN single point with band energies, 3 runs (4 atoms, 7×7×7 k-mesh): from 3 s (bands at 73 k-points) to 4 s (bands at 5 k-points) on 4 vCPUs (AMD EPYC), summing to 10 s.", "Our DFT code, r²SCAN+SOC single point with band energies (4 atoms, 6×6×6 k-mesh, bands at 7 k-points): 7 s on 4 vCPUs (AMD EPYC).", "Together these used 4.2 vCPU-minutes."]}}